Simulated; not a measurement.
{"formula": "MgZn2F6", "space_group": "P4_2/mnm", "property": "effective masses", "method": {"name": "r²SCAN without spin–orbit coupling or phonons, as the bare bands' conductivity masses, averaged over each edge's carriers at 300 K", "program": "The DFT code and BoltzTraP2 26.3.1", "known_error": "We have no test on bands as narrow as its holes', whose masses depend strongly on the functional, and whose real carriers often hop as small polarons, while in our tests the electrons' masses of 12 semiconductors were 8% off HSE06's."}, "notes": ["A carrier's mass is the harmonic mean over directions.", "The distance to the next band is the least at one k-point, among the states within 0.1 eV of the edge.", "Coordinates of k are in the reciprocal axes of the conventional cell.", "The remaining notes are on the crystal's structure and ground state.", "The gap of a halide in r²SCAN is typically 25 to 35% too narrow, by our tests."], "values": {"electron_mass_mₑ": 0.5, "electron_masses_by_direction_mₑ": {"in the ab plane": 0.51, "along c": 0.48}, "electron_density_of_states_mass_mₑ": 0.5, "effective_density_of_conduction_states_at_300_K_per_cm3": 8.9e+18, "conduction_bottom_at": "Γ", "distance_to_the_next_conduction_band_eV": 1.89, "hole_mass_mₑ": 3.4, "hole_masses_by_direction_mₑ": {"in the ab plane": 3.0, "along c": 4.7}, "hole_density_of_states_mass_mₑ": 14, "effective_density_of_valence_states_at_300_K_per_cm3": 1.3e+21, "valence_top_at": "near k = (0.38, 0, 0)", "distance_to_the_next_valence_band_eV": 0.0}, "structure": {"cell": {"a": 4.677, "c": 9.3}, "sites": [["Mg", "2a", 0, 0, 0], ["Zn", "4e", 0, 0, 0.3336], ["F", "4f", 0.2996, 0.2996, 0], ["F", "8j", 0.3046, 0.3046, 0.3365]], "relaxed_in": "r²SCAN", "starting_structure": "a calculated one from the Alexandria database"}, "ground_state": {"method": "r²SCAN", "program": "dft", "energy_above_hull_meV_per_atom": 2, "magnetic_order": "none"}, "run_times": {"this_property": ["r²SCAN single point with band energies, 2 runs (18 atoms, 75 k-points): 10 s (bands at 40 k-points) and 13 s (bands at 1 k-point) on 4 vCPUs (AMD EPYC).", "r²SCAN single point with band energies, 5 runs (18 atoms, 75 k-points): from 7 s (bands at 96 k-points) to 15 s (bands at 320 k-points) on 16 vCPUs (AMD EPYC), summing to 52 s.", "BoltzTraP2, band interpolation and Boltzmann transport (18 atoms, 5 bands, 565 irreducible k-points): 23 s on 4 vCPUs (AMD EPYC).", "Together these used 17 vCPU-minutes."]}}